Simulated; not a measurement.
{"formula": "VMoPt2", "space_group": "Cmmm", "property": "magnetocrystalline anisotropy and orbital moments", "method": {"name": "r²SCAN with spin–orbit coupling, in the projected form, by second variation, summed by tetrahedra", "program": "dft", "known_error": "On 20 ferromagnetic metals in our tests, given their measured structures and orders, it had the measured easy direction for 16 and the anisotropy constant within a factor of two for 10, but another order can reverse its sign. r²SCAN has no unique form for spins that can tilt. On 60 random magnets with small cells, in the DFT code but with smearing, older PAW data and coarser k-meshes, the spin–orbit part in its multicollinear form, which we trust less, differed from the projected form's by a median of 21%, and had the other sign for 6. In the projected form, second variation came within 10% of self-consistent runs for 56 of the 58 of those that had both."}, "notes": ["With so heavy an element, second variation can be a third off a self-consistent result.", "The anisotropy is for 0 K, and includes the dipolar energy. We haven't tested the orbital moments against measurements.", "The remaining notes are on the crystal's structure and ground state.", "r²SCAN can give a metal moments that are too large, or that the real one lacks, and can choose the wrong order."], "structure": {"cell": {"a": 5.407, "b": 8.049, "c": 2.711}, "sites": [["V", "2a", 0, 0, 0], ["Mo", "2b", 0.5, 0, 0], ["Pt", "4f", 0.25, 0.25, 0.5]], "relaxed_in": "r²SCAN", "starting_structure": "a calculated one from the Alexandria database"}, "values": {"anisotropy_constant_MJ_per_m3": 1.0, "anisotropy_energy_meV_per_magnetic_atom": 0.37, "easy_axis": "a", "hard_axis": "b", "direction_is_clear_of_the_k_point_error": true, "orbital_moments_μB": {"spins along a": {"V": 0.015, "Mo": -0.004}, "spins along c": {"V": -0.003, "Mo": 0.011}}}, "ground_state": {"method": "r²SCAN", "program": "dft", "energy_above_hull_meV_per_atom": 46, "magnetic_order": "antiferromagnetic"}, "notes_on_the_results": {"notes": ["In the calculated order, spins are opposed in all of the V–V pairs at 2.71 Å. The real crystal's pattern can be another.", "Spin–orbit coupling is added to the collinear state by second variation. In r²SCAN the spin moments within atomic spheres are V ±1.30, Mo ±0.41 μB. The magnetic atoms are taken to be those of V.", "The easiest direction is a. Spins along c cost 0.368 meV per magnetic atom more, and along b, the hardest, 0.760. The barrier between the first two is K = 1.00 MJ/m³, to within about 0.05 from the k-points and how they are summed.", "In meV per magnetic atom, the energy along c less that along a is made of +0.351 from spin–orbit coupling in second variation with smearing, +0.011 from removing the smearing and +0.006 from the dipolar fields between the atoms (without a sample's shape). Half the change in each element's spin–orbit energy is V −0.036, Mo +0.084, Pt +0.256. That splits what two elements cause together equally between them, and would add up to the first part if second order were exact.", "Orbital moments are means over a site's atoms, projected on orthogonalised (Löwdin) atomic orbitals, in second variation, and positive where parallel to the atom's spin.", "The dipolar part is summed over the spin density of the run without spin–orbit coupling. It leaves out each atom's field on itself, taking an atom to be all the points that lie nearest to it.", "In its projected form, r²SCAN sees the spin density only along the direction that is being tested, so a tilt of the spins away from that direction has no exchange field.", "The finest k-mesh has 2,744 points. The directions' energies are summed on it by tetrahedra, which have no smearing but converge more slowly with the k-mesh. The density, the spin and orbital moments and the elements' shares have a Gaussian smearing of 0.1 eV. The PAW data and the cutoff, of 627 eV, are the defaults of the DFT code."]}, "run_times": {"this_property": ["r²SCAN single point (8 atoms, 7×7×7 k-mesh, spin-polarised): 40 s on 4 vCPUs (Intel Xeon).", "NumPy and SciPy, dipolar sum over the spin density: 6 s on 4 vCPUs (Intel Xeon).", "r²SCAN single point with force-theorem magnetic anisotropy, continued from the converged state (8 atoms, 7×7×7 k-mesh, 14×14×14 k-mesh for the non-self-consistent bands, spin-polarised): 6.1 min on 4 vCPUs (Intel Xeon).", "Together these used 27 vCPU-minutes."]}}